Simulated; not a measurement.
{"material": "amorphous SiO₂/largely crystalline HfO₂ with an oxide layer of 50% Ca and 50% Nb, at 3.6×10¹⁴ cations/cm²", "family": "thinner and thicker dipole layers between amorphous silica and largely crystalline hafnia", "design": {"dopant": "Ca", "codopant": "Nb", "share": 50, "cations": 4}, "added_cations_1e14_per_cm2": {"Ca": 1.81, "Nb": 1.81}, "method": "Learned potentials made this structure. NEP89 quenched the two films, and PET-MAD relaxed them, and then, with every mass set to 25 u, melted the middle of the stack at 5000 K, held it at 3200 K for 4.5 ps, cooled it to 1400 K in 9 ps and then to 100 K, and relaxed it. r²SCAN at 500 eV (PAW, Γ point, dipole correction) then relaxed it for up to 12 steps, towards 0.12 eV/Å. Atoms tagged 0 stayed where the potentials put them, and those tagged 2 moved as one body. The undoped stacks' and crystalline oxides' values were calculated beforehand in the DFT code, with the same PAW files. A threshold shift is the vacuum step of a blank, which is the same stack with a layer of HfO₂, less this stack's. The blank's layer has as many cations as this one. What HSE06 adds to the blank is taken from a blank with eight. No cell was tested for whether bonds still join the silica to the hafnia.", "check_against_measurements": "At this dose the method failed its check. With La, Al and Y, mean shifts from the blank were 0.165 V off, where predicting no shift gives 0.166, though the three came out in the measured order. From the stack with no layer, which wasn't the check's zero, they were 0.05 V off. The measured values were interpolated or scaled from other doses, and the other elements and quantities are unchecked at this one. No measured shift was compared for Ca. No measured shift was compared for Nb.", "limits": "There is no silicon channel, gate metal or fixed charge, and the layer was put at the interface by hand. The potentials have no explicit long-range electrostatics. PET-MAD's energies favour large dipoles more than r²SCAN's do, so it probably exaggerates differences between layers. The slab's free faces can set its gap. The melt's height is fixed by an assumed volume for each oxide, which the added thickness mostly repeats.", "note": "This is one small glass. Its step scatters from glass to glass by 0.6 to 1.2 V, depending on the layer, so only the mean of many is a prediction. A state's shares are as the DFT code divides it among the atoms, and another division would give other shares.", "zero_of_the_shifts": "The blank only adds HfO₂ to HfO₂, which should shift nothing, yet its vacuum step lies 0.21 ± 0.05 V from that of the stack with no layer, for an unknown cause. So the zero of these shifts is unsure by about that much, and those from the blank were mostly more negative than the measured ones.", "threshold_shift_of_all_cells_V": {"mean": -0.224, "standard_error": 0.067, "cells": 128, "mean_from_the_stack_with_no_layer": -0.011}, "r2SCAN": {"vacuum_step_hafnia_less_silica_eV": -1.681, "slab_gap_eV": 3.45, "highest_filled_state_shares": {"O": 0.96, "Si": 0.0, "Hf": 0.04, "Nb": 0.0, "Ca": 0.0}, "lowest_empty_state_shares": {"O": 0.34, "Si": 0.01, "Hf": 0.09, "Nb": 0.56, "Ca": 0.0}, "threshold_shift_V": -0.238, "largest_force_left_eV_per_angstrom": 0.085, "dopants": {"Ca": {"effective_coordination_number": 4.62, "oxygen_bond_angstrom": 2.385, "share_of_its_oxygens_on_Si": 0.44, "share_of_its_oxygens_on_Hf": 0.89}, "Nb": {"effective_coordination_number": 4.47, "oxygen_bond_angstrom": 1.906, "share_of_its_oxygens_on_Si": 0.1, "share_of_its_oxygens_on_Hf": 0.9}}, "Si_O_Si_bridges": 44, "oxygens_on_one_Si": 8, "O_O_bonds": 0}, "structure_from_the_learned_potentials": {"cell_angstrom": [10.5, 10.5, 28.0], "elements": "O O O O O O O O Si O Si O O O Si O Si O O Si O Si O O Si Si Si O O O Si O O O Si O Si O O O Si O O O O O O O O Si Si Si Si O Si O O O O Si O O Si O Si O Si O O O Si Si Hf O O Hf Hf O O O O Hf O O O O O Hf O Hf O O O O Hf O O Hf O Hf O Hf O O O O O O Hf O O O O Hf Hf Hf O Hf O O Hf O O O Hf O Hf O O O Hf Hf O O Hf O Hf O O O Hf O Hf O Nb Nb O Ca O O O O O O Ca", "tags": "00101010110110110010100000011110010101010110100010100010111100111010101121212222121221211112112121121212221122221211212211212212212211211112121111111111111", "positions_angstrom": [[5.346, 7.885, 5.571], [6.791, 5.822, 5.972], [10.482, 3.313, 11.883], [0.037, 2.566, 6.787], [8.564, 8.468, 14.593], [3.437, 4.273, 8.206], [1.051, 5.712, 11.502], [1.665, 0.792, 5.819], [5.917, 2.079, 13.967], [8.707, 1.916, 10.432], [1.586, 2.216, 6.581], [7.204, 5.225, 9.805], [0.024, 8.331, 11.235], [2.336, 8.826, 7.317], [8.173, 0.608, 9.546], [1.685, 3.554, 9.92], [7.77, 0.373, 6.42], [4.191, 5.452, 5.947], [6.285, 6.424, 12.216], [1.474, 7.513, 7.794], [5.308, 4.304, 11.221], [8.383, 5.905, 6.241], [7.542, 0.557, 8.015], [5.347, 9.317, 7.767], [9.937, 8.491, 6.031], [5.214, 8.133, 8.882], [2.143, 9.734, 5.956], [1.722, 2.241, 14.314], [6.51, 3.536, 14.306], [6.679, 0.764, 14.566], [0.194, 9.889, 10.723], [5.153, 6.782, 7.966], [8.458, 3.424, 8.106], [4.389, 1.934, 14.691], [2.932, 2.97, 9.021], [5.552, 1.933, 12.366], [5.375, 6.476, 6.369], [8.858, 2.083, 13.32], [8.534, 5.994, 7.866], [6.753, 9.286, 12.546], [9.028, 3.075, 6.608], [8.719, 5.948, 17.241], [9.886, 4.828, 9.794], [8.937, 9.77, 6.12], [2.527, 7.916, 11.684], [9.098, 7.178, 5.494], [3.725, 9.862, 5.515], [1.899, 6.135, 7.014], [9.517, 10.133, 9.593], [8.52, 4.809, 8.976], [6.056, 9.574, 11.148], [2.922, 4.879, 6.775], [5.168, 9.394, 6.139], [10.449, 7.977, 7.485], [9.553, 1.944, 11.855], [0.84, 8.941, 5.252], [6.23, 8.296, 10.106], [1.812, 10.016, 10.337], [1.451, 7.138, 9.364], [3.168, 2.981, 14.267], [6.382, 10.398, 5.706], [2.355, 1.893, 7.967], [3.136, 9.111, 10.744], [3.949, 2.384, 10.162], [6.69, 5.133, 11.334], [8.192, 1.866, 5.911], [4.55, 2.952, 11.575], [2.261, 3.598, 5.983], [3.736, 8.328, 9.479], [8.988, 4.465, 5.756], [0.566, 4.339, 10.761], [1.221, 7.226, 10.968], [3.935, 2.265, 22.323], [10.448, 0.575, 11.804], [2.646, 4.018, 22.693], [8.688, 4.224, 13.833], [1.269, 4.017, 21.223], [0.147, 9.267, 20.927], [7.927, 5.76, 20.732], [7.922, 9.262, 20.732], [2.186, 0.129, 16.328], [3.932, 9.265, 22.324], [5.406, 7.814, 14.851], [5.4, 5.766, 20.925], [5.086, 7.515, 22.744], [9.073, 3.703, 18.535], [2.673, 9.265, 20.74], [9.559, 6.806, 15.563], [6.218, 4.054, 19.122], [2.263, 4.517, 17.302], [1.119, 4.281, 19.048], [7.891, 7.514, 22.685], [7.729, 5.968, 14.629], [6.575, 0.481, 19.173], [1.269, 7.518, 21.225], [6.198, 5.279, 16.917], [2.641, 0.515, 22.695], [6.906, 7.641, 13.663], [0.715, 5.733, 16.906], [3.937, 5.765, 22.321], [7.93, 4.436, 12.058], [6.52, 4.017, 21.218], [3.697, 3.007, 18.097], [10.332, 7.518, 22.748], [5.088, 4.016, 22.746], [2.643, 7.518, 22.696], [6.847, 2.43, 17.11], [3.613, 5.873, 17.753], [9.18, 9.265, 22.316], [2.677, 5.769, 20.74], [0.15, 2.268, 20.927], [5.396, 9.268, 20.928], [3.157, 4.202, 15.341], [9.182, 2.266, 22.317], [2.697, 1.272, 17.981], [10.001, 1.881, 18.432], [5.083, 0.517, 22.748], [5.59, 2.108, 18.538], [7.89, 0.518, 22.681], [10.33, 0.516, 22.745], [0.156, 9.015, 18.379], [6.263, 7.595, 18.998], [7.893, 4.019, 22.694], [4.478, 0.539, 17.724], [6.513, 0.517, 21.216], [7.924, 2.274, 20.733], [8.433, 10.414, 15.152], [0.152, 5.768, 20.932], [10.334, 4.015, 22.747], [1.14, 0.509, 19.019], [1.267, 0.517, 21.223], [9.182, 5.764, 22.319], [9.203, 0.072, 18.707], [10.177, 5.538, 14.227], [6.516, 7.517, 21.215], [1.168, 2.441, 17.133], [5.339, 5.845, 18.616], [7.321, 9.678, 16.669], [9.614, 1.135, 16.464], [2.675, 2.263, 20.741], [10.215, 5.834, 18.679], [5.397, 2.268, 20.927], [7.54, 9.242, 18.609], [1.062, 7.386, 19.1], [7.777, 4.124, 17.126], [0.821, 1.047, 15.443], [6.854, 0.244, 10.404], [5.224, 5.434, 14.94], [10.448, 8.493, 16.531], [8.864, 3.608, 15.795], [4.434, 9.878, 11.372], [9.086, 7.905, 18.815], [3.421, 3.379, 12.71], [10.401, 10.426, 14.395], [5.116, 9.921, 15.775]]}, "structure_after_r2SCAN": {"cell_angstrom": [10.5, 10.5, 28.0], "elements": "O O O O O O O O Si O Si O O O Si O Si O O Si O Si O O Si Si Si O O O Si O O O Si O Si O O O Si O O O O O O O O Si Si Si Si O Si O O O O Si O O Si O Si O Si O O O Si Si Hf O O Hf Hf O O O O Hf O O O O O Hf O Hf O O O O Hf O O Hf O Hf O Hf O O O O O O Hf O O O O Hf Hf Hf O Hf O O Hf O O O Hf O Hf O O O Hf Hf O O Hf O Hf O O O Hf O Hf O Nb Nb O Ca O O O O O O Ca", "tags": "00101010110110110010100000011110010101010110100010100010111100111010101121212222121221211112112121121212221122221211212211212212212211211112121111111111111", "positions_angstrom": [[5.346, 7.885, 5.571], [6.791, 5.822, 5.972], [10.478, 3.211, 11.829], [0.037, 2.566, 6.787], [8.384, 7.99, 14.654], [3.437, 4.273, 8.206], [1.058, 5.658, 11.526], [1.665, 0.792, 5.819], [5.735, 1.688, 13.951], [8.734, 1.835, 10.347], [1.586, 2.216, 6.581], [7.138, 5.1, 9.756], [0.032, 8.26, 11.237], [2.336, 8.826, 7.317], [8.195, 0.504, 9.531], [1.686, 3.575, 9.902], [7.77, 0.373, 6.42], [4.191, 5.452, 5.947], [6.151, 6.234, 12.084], [1.474, 7.513, 7.794], [5.227, 4.06, 11.212], [8.383, 5.905, 6.241], [7.542, 0.557, 8.015], [5.347, 9.317, 7.767], [9.937, 8.491, 6.031], [5.214, 8.133, 8.882], [2.143, 9.734, 5.956], [1.538, 1.767, 14.203], [6.278, 3.148, 14.355], [6.528, 0.397, 14.551], [0.211, 9.803, 10.694], [5.153, 6.782, 7.966], [8.458, 3.424, 8.106], [4.191, 1.446, 14.601], [2.932, 2.97, 9.021], [5.459, 1.654, 12.332], [5.375, 6.476, 6.369], [8.775, 1.904, 13.18], [8.534, 5.994, 7.866], [6.735, 9.006, 12.609], [9.028, 3.075, 6.608], [8.47, 5.288, 17.246], [9.84, 4.837, 9.861], [8.937, 9.77, 6.12], [2.541, 7.842, 11.69], [9.098, 7.178, 5.494], [3.725, 9.862, 5.515], [1.899, 6.135, 7.014], [9.545, 10.037, 9.55], [8.52, 4.809, 8.976], [6.104, 9.421, 11.202], [2.922, 4.879, 6.775], [5.168, 9.394, 6.139], [10.449, 7.977, 7.485], [9.561, 1.845, 11.77], [0.84, 8.941, 5.252], [6.248, 8.21, 10.093], [1.834, 9.937, 10.344], [1.454, 7.108, 9.361], [2.978, 2.522, 14.223], [6.382, 10.398, 5.706], [2.355, 1.893, 7.967], [3.155, 9.04, 10.76], [3.869, 2.233, 10.136], [6.585, 4.927, 11.255], [8.192, 1.866, 5.911], [4.471, 2.711, 11.574], [2.261, 3.598, 5.983], [3.738, 8.296, 9.473], [8.988, 4.465, 5.756], [0.551, 4.3, 10.771], [1.23, 7.164, 10.967], [3.717, 1.563, 22.322], [10.47, 0.492, 11.763], [2.428, 3.316, 22.692], [8.432, 3.866, 13.821], [1.051, 3.315, 21.222], [-0.071, 8.566, 20.926], [7.709, 5.058, 20.732], [7.703, 8.56, 20.731], [1.999, -0.355, 16.121], [3.713, 8.563, 22.323], [5.173, 7.421, 14.774], [5.182, 5.064, 20.925], [4.867, 6.813, 22.744], [8.815, 3.016, 18.478], [2.455, 8.564, 20.74], [9.287, 6.324, 15.637], [5.97, 3.375, 19.123], [2.033, 3.886, 17.324], [0.863, 3.561, 19.056], [7.673, 6.812, 22.684], [7.434, 5.571, 14.657], [6.306, -0.199, 19.174], [1.05, 6.816, 21.224], [5.952, 4.667, 16.927], [2.422, -0.186, 22.694], [6.722, 7.271, 13.646], [0.482, 5.079, 16.956], [3.719, 5.063, 22.32], [7.788, 4.225, 12.029], [6.302, 3.315, 21.217], [3.457, 2.346, 18.084], [10.114, 6.816, 22.748], [4.869, 3.314, 22.745], [2.425, 6.816, 22.696], [6.582, 1.78, 17.098], [3.373, 5.237, 17.803], [8.962, 8.563, 22.315], [2.459, 5.067, 20.739], [-0.069, 1.566, 20.926], [5.178, 8.566, 20.927], [2.943, 3.665, 15.375], [8.964, 1.564, 22.316], [2.458, 0.626, 17.88], [9.784, 1.232, 18.441], [4.865, -0.185, 22.747], [5.343, 1.441, 18.539], [7.672, -0.184, 22.68], [10.112, -0.186, 22.744], [-0.057, 8.364, 18.432], [6.047, 6.915, 19.007], [7.675, 3.317, 22.693], [4.241, -0.108, 17.667], [6.295, -0.185, 21.215], [7.706, 1.572, 20.732], [8.183, 9.92, 15.202], [-0.066, 5.066, 20.931], [10.116, 3.313, 22.746], [0.95, -0.164, 18.977], [1.048, -0.185, 21.222], [8.963, 5.062, 22.318], [8.972, -0.568, 18.724], [9.938, 5.112, 14.289], [6.298, 6.815, 21.214], [0.937, 1.842, 17.084], [5.105, 5.178, 18.644], [7.056, 9.129, 16.677], [9.402, 0.555, 16.486], [2.457, 1.561, 20.74], [9.962, 5.144, 18.681], [5.179, 1.566, 20.927], [7.292, 8.59, 18.592], [0.802, 6.695, 19.122], [7.518, 3.474, 17.071], [0.589, 0.599, 15.348], [6.959, 0.084, 10.492], [4.974, 5.045, 14.98], [10.321, 7.9, 16.568], [8.605, 3.03, 15.724], [4.477, 9.748, 11.412], [8.839, 7.262, 18.748], [3.337, 3.08, 12.733], [10.09, 10.028, 14.318], [4.813, 9.509, 15.633]]}, "run_times": ["melt and quench of 2 cells with the learned potential PET-MAD, 64 runs (155 atoms): 2,238 to 5,243 s each on 4 vCPUs (AMD EPYC, Intel Xeon).", "r²SCAN relaxation, 128 runs (155 atoms): 98 to 640 s each on 16 vCPUs (AMD EPYC, Intel Xeon).", "HSE06 single point, 4 runs (155 atoms): 400 to 647 s each on 16 vCPUs (AMD EPYC)."]}